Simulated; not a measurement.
{"formula": "AgCd2GaS4", "space_group": "Pmn2_1", "property": "point defect", "of": {"defect": "Ga on Cd's site"}, "method": {"name": "HSE06 supercell at one k-point, with the atoms held where r²SCAN left them after a search in PBEsol, and corrected for its size", "program": "VASP 6.6.1, with our DFT code for the band gap and the permittivities, and pydefect 0.10.1 for the correction", "known_error": "This sort of defect wasn't checked systematically, but donors' levels deeper than 0.1 eV were 0.3 eV from measured ones on average, and anion vacancies' 0.5 eV."}, "notes": ["Charges from +1 to −1 were calculated, in a supercell of 48 atoms whose images lie 9.6 Å apart. There, at one mean-value k-point, away from Γ, VASP relaxed ten defect structures with PBEsol, and then, with r²SCAN, the best at each charge that the defect held. A relaxation stops, often at its first step in the second functional, once it is predicted to gain under 4 meV more in the first or 8 meV in the second, and that gain is counted. One that runs out of steps may have up to 50 meV left. The size correction (after Kumagai and Oba) uses a static permittivity of 8.8 to 9.2 by axis.", "A DX centre isn't ruled out, since the search has missed that deep state of charge −1 in other such donors. Places off the site weren't searched at a charge of +1, and so small an ion may lie lower at one. Only the nearest neighbours are listed, so longer bonds may be left out.", "A shallow level's depth isn't the hybrid's own, since the model takes its mass and permittivity from the study in r²SCAN.", "The remaining notes are on the crystal's structure and ground state.", "r²SCAN puts Cu's and Ag's filled d levels too high, so such a compound's gap is typically 0.6 to 1.1 eV too narrow, and can close."], "values": {"host_band_gap_eV": 2.22, "stable_charges": [1, 0], "further_charges_may_be_stable": true, "transition_levels": [{"charges": "+1/0", "above_valence_band_eV": 2.19, "below_conduction_band_eV": 0.03, "kind": "shallow donor"}]}, "structure": {"cell": {"a": 8.178, "b": 6.926, "c": 6.631}, "sites": [["Ag", "2a", 0, 0.1596, 0], ["Cd", "4b", 0.2472, 0.3239, 0.496], ["Ga", "2a", 0, 0.8228, 0.4998], ["S", "2a", 0, 0.1338, 0.6146], ["S", "2a", 0, 0.8201, 0.1557], ["S", "4b", 0.2324, 0.6749, 0.6125]], "relaxed_in": "r²SCAN", "starting_structure": "a measured one from the Crystallography Open Database"}, "ground_state": {"method": "r²SCAN", "program": "our DFT code", "energy_above_hull_meV_per_atom": 0, "magnetic_order": "none"}, "notes_on_the_results": {"notes": ["VASP then ran HSE06 on three of the defect's structures and on the perfect cell, with the atoms held. Those are the states that were stable in r²SCAN or might become so, and the hybrid hasn't tested any other charge. The valence-band top is the perfect cell's highest level, moved by r²SCAN's step from its k-point to the true top, and the gap of 2.2 eV is HSE06's by our DFT code.", "As the Fermi level rises through the gap, the defect's charge goes from +1 to 0. (+1/0) is shallow: no deeper state of its electron was found, and a hydrogen-like model with a calculated band mass of 0.18 free-electron masses binds it by roughly 0.03 eV. No negative state was found to be stable in the gap (though the crossing (+1/−1) lies only 0.28 eV inside the conduction band).", "Counting from the valence-band top, the study from r²SCAN's energies, in the same gap, has (+1/0) shallow, about 0.03 eV from the conduction-band bottom by a hydrogen-like model.", "At a charge of +1, it has 4 S at 2.30 to 2.33 Å, where Cd had 4 S at 2.53 to 2.55 Å."]}, "run_times": {"this_property": ["Our DFT code, r²SCAN single point (16 atoms, 36 k-points): 11 s on 4 vCPUs (AMD EPYC).", "Our DFT code, HSE06 single point (16 atoms, 36 k-points): 1.9 min on 16 vCPUs (AMD EPYC).", "Our DFT code, r²SCAN single point with band energies (16 atoms, 54 k-points, bands at 4 k-points): 26 s on 4 vCPUs (AMD EPYC).", "Our DFT code, r²SCAN DFPT Γ-point phonons, permittivity and Born charges with their ground state (16 atoms, 48 k-points, 180-point k-mesh for the density and further k-points of its own for the field's response): 3.2 min on 16 vCPUs (AMD EPYC).", "pydefect, finite-size charge corrections, 17 runs: 2 to 4 s each on 4 vCPUs (AMD EPYC), summing to 53 s.", "Its runs, timed or not, include those on the perfect crystal, and the semilocal search for the defect's structures."]}}